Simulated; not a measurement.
{"formula": "ZrTiSe", "space_group": "P4/nmm", "property": "band gap", "method": {"name": "HSE06, without phonons or spin–orbit coupling", "program": "dft", "known_error": "In our tests HSE06 closed several narrow gaps, of up to 0.3 eV, and an optical one of 0.75 eV. A zero can also be false where the real crystal has a lower symmetry."}, "notes": ["The calculation keeps the crystal's symmetry, so it could miss a gap that needs orbitals or charges to order, or atoms to pair."], "values": {"band_gap_eV": 0.0}, "structure": {"origin_choice": 2, "cell": {"a": 3.658, "c": 8.93}, "sites": [["Zr", "2c", 0.25, 0.25, 0.233], ["Ti", "2c", 0.25, 0.25, 0.5581], ["Se", "2c", 0.25, 0.25, 0.8656]], "relaxed_in": "r²SCAN", "starting_structure": "a calculated one from the Alexandria database"}, "ground_state": {"method": "r²SCAN", "program": "dft", "energy_above_hull_meV_per_atom": 67, "band_gap_eV": 0.0, "magnetic_order": "none"}, "run_times": {"this_property": ["HSE06 single point with band energies (6 atoms, 128 k-points, bands at 8 k-points): 15 s on 16 vCPUs (AMD EPYC).", "HSE06 single point (6 atoms, 128 k-points): 13 s on 16 vCPUs (AMD EPYC).", "Together these used 7.5 vCPU-minutes."]}}